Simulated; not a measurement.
{"formula": "BaIr2P2", "space_group": "I4/mmm", "property": "surface energy and work function", "of": {"face": "(0 0 1)", "termination": "half a plane of Ba, with P at 1.91 Å beneath it as cut"}, "method": {"name": "r²SCAN on a slab", "program": "dft", "known_error": "In our r²SCAN tests, work functions were 0.2 eV too low on average and up to 0.7 (37 faces of 16 crystals), and five elements' mean surface energies within 21% of measurement; compounds' are untested."}, "notes": ["The surface stress is rough: in our test on one face of a metal, it went from 0.8 to 1.9 N/m with the mesh and the thickness.", "The cut leaves half of one plane on each side, and a face that ends in a whole plane can have very different values.", "The cut breaks 25.5 Ba–P (3.39 Å) bonds per nm², for the two new faces together.", "The slab is bare and stoichiometric. A learned potential (PET-OMat) chose its cut and starting positions, from which r²SCAN relaxed it. A reconstruction may have been missed, and no other thickness was tried.", "The values leave out spin–orbit coupling.", "The remaining notes are on the crystal's structure and ground state.", "A real form can lie above another if it is made at high pressure or temperature. DFT can also misrank two forms, as r²SCAN puts rutile above anatase, and hcp Co above bcc."], "caution": "Some of these results are doubtful; see the notes after them.", "structure": {"cell": {"a": 3.958, "c": 12.758}, "sites": [["Ba", "2a", 0, 0, 0], ["Ir", "4d", 0, 0.5, 0.25], ["P", "4e", 0, 0, 0.3504]], "relaxed_in": "r²SCAN", "starting_structure": "a measured one from the Crystallography Open Database", "slab": {"atoms": 20, "thickness_A": 12.8, "surface_cell": {"a": 5.6, "b": 5.6, "gamma": 90.0}}}, "values": {"surface_energy_J_per_m2": 0.67, "work_function_eV": 1.64, "tensile_surface_stress_averaged_over_directions_N_per_m": 0.8, "outer_atoms_move_out_from_slab_middle_A": {"Ba": -0.38}}, "ground_state": {"method": "r²SCAN", "program": "dft", "energy_above_hull_meV_per_atom": 28, "magnetic_order": "none"}, "notes_on_the_results": {"notes": ["Those differ slightly, which adds to the error of any difference between the runs, and can by itself fail a check.", "The remaining notes are on the crystal's structure and ground state.", "The crystal lies 28 meV per atom above another structure of this formula, one from Alexandria in space group C2/c."]}, "run_times": {"this_property": ["The learned potential PET-OMat, first guess at the structure, which DFT may not use (5 atoms): 7 s on 4 vCPUs (AMD EPYC).", "The learned potential PET-OMat, screening and relaxations of candidate slabs, 3 runs (at most 112 atoms): from 48 s (1 face) to 3.4 min (12 faces) on 16 vCPUs (AMD EPYC), summing to 5.4 min.", "r²SCAN relaxation in a fixed cell, 4 runs (cell with vacuum): from 17 s (20 atoms, 49 k-points, 6 steps) to 75 s (40 atoms, 30 k-points, 9 steps) on 16 vCPUs (AMD EPYC), summing to 3.3 min.", "r²SCAN single point (20 atoms, 100 k-points, cell with vacuum): 25 s on 16 vCPUs (AMD EPYC).", "r²SCAN single point, 5 runs: from 21 s (10 atoms, 1,100 k-points) to 72 s (40 atoms, 56 k-points, cell with vacuum) on 16 vCPUs (AMD EPYC), summing to 3.5 min.", "r²SCAN single point, 2 runs (5 atoms): 58 s (2,016 k-points) and 68 s (2,254 k-points) on 4 vCPUs (AMD EPYC).", "Together these used 3.5 vCPU-hours.", "These runs were for 4 cuts of its faces together."]}}